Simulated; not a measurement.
{"formula": "HfNiIrIn", "space_group": "F-43m", "property": "orbital make-up of the electronic states", "method": {"name": "r²SCAN, with Löwdin's projections of the states", "program": "our DFT code", "known_error": "In our tests on 61 crystals, our DFT code and VASP agreed within 0.05 eV on a centre and 1 point on a share nine times in ten, but another choice of orbitals often changes a share by 10 to 60% of itself, and typically moves a centre by 0.1 eV, or by 0.3 for an early metal's d and 0.7 for a metal's p."}, "notes": ["Our DFT code projects the states on free atoms' orbitals, made orthogonal by Löwdin's method, and our own script averages over energy, so counts and shares are approximate.", "A shell's centre is the mean energy of the middle 80% of its filled states, over all its element's atoms, and its marks are the means around their 10% and 90% points. Its count includes its share of the bonds, so a formally empty shell has one too.", "Energies are from the Fermi level, and states are counted down to −12 eV, or −17 for Hf 5d, In 5s and In 5p. A shell may have gaps between its marks, so its centre is a mean and needn't be a level. Weight in a distant band can pull a mark far out, and the centre too.", "Densities of states are of both spins, and are converged to about 5%, except beside narrow peaks and in dips. Those at the Fermi level are averaged over about 0.1 eV, so beside a steep edge they take in its tail.", "The rest of the states lies in shells that aren't named, such as most elements' outer s, or in no orbital, as between the atoms. Most metals' empty p shells aren't projected on, so their neighbours' counts and shares take in part of that weight.", "These states are calculated without spin–orbit coupling, which would split Hf 5d, In 5p and Ir 5d."], "caution": "The crystal's structure or ground state is in some doubt; see the notes after the results.", "structure": {"cell": {"a": 6.383}, "sites": [["Hf", "4a", 0, 0, 0], ["Ni", "4c", 0.25, 0.25, 0.25], ["Ir", "4d", 0.75, 0.75, 0.75], ["In", "4b", 0.5, 0.5, 0.5]], "relaxed_in": "r²SCAN", "starting_structure": "a calculated one from the Alexandria database"}, "values": {"filled_shells": {"Hf 5d": {"electrons_per_atom": 3.1, "centre_eV": -3.22, "lower_mark_eV": -6.2, "upper_mark_eV": -0.8}, "Ni 3d": {"electrons_per_atom": 8.8, "centre_eV": -2.33, "lower_mark_eV": -3.7, "upper_mark_eV": -1.2}, "Ir 5d": {"electrons_per_atom": 8.0, "centre_eV": -3.22, "lower_mark_eV": -4.9, "upper_mark_eV": -1.6}, "In 5s": {"electrons_per_atom": 1.1, "centre_eV": -7.23, "lower_mark_eV": -9.1, "upper_mark_eV": -2.9}, "In 5p": {"electrons_per_atom": 2.5, "centre_eV": -3.93, "lower_mark_eV": -6.6, "upper_mark_eV": -1.0}}, "states_at_the_fermi_level_per_eV_per_atom": 0.31, "mean_states_per_eV_per_atom_in_ranges_from_the_fermi_level": {"−1.5 to 0 eV": 0.46, "−0.3 to 0 eV": 0.18, "0 to 0.3 eV": 0.65, "0 to 1.5 eV": 0.43}, "shares_at_the_fermi_level_percent": {"Ni 3d": 36, "Ir 5d": 25, "Hf 5d": 19, "In 5p": 10, "In 5s": 1, "the rest": 8}, "states_at_the_fermi_level_per_eV_per_atom_of_its_element": {"Hf 5d": 0.24, "Ni 3d": 0.45, "Ir 5d": 0.31, "In 5s": 0.018, "In 5p": 0.13}}, "ground_state": {"method": "r²SCAN", "program": "our DFT code", "energy_above_hull_meV_per_atom": 57, "magnetic_order": "antiferromagnetic"}, "notes_on_the_results": {"notes": ["Within 1.5 eV of the Fermi level the density of states, per eV and atom and averaged over about 0.1 eV, is highest (1.03) at −0.75 eV. It stays above half of that from −0.88 to −0.38 eV. Within 1.5 eV of the Fermi level it is lowest (0.13) at −1.05 eV.", "The remaining notes are on the crystal's structure and ground state.", "Only some starts reach its moments, and DFT often gives such a metal moments that the real one lacks, so this one's may not be real."]}, "run_times": {"this_property": ["Our DFT code, r²SCAN single point with density of states (8 atoms, 9×9×9 k-mesh, 17×17×17 k-mesh for the density of states, spin-polarised): 79 s on 16 vCPUs (AMD EPYC)."]}}